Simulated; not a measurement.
{"material": "amorphous SiO₂/largely crystalline HfO₂ with an oxide layer of Ra, at 3.6×10¹⁴ cations/cm²", "family": "thinner and thicker dipole layers between amorphous silica and largely crystalline hafnia", "design": {"dopant": "Ra", "codopant": null, "share": 50, "cations": 4}, "added_cations_1e14_per_cm2": {"Ra": 3.63}, "method": "Learned potentials made this structure. NEP89 quenched the two films, and PET-MAD relaxed them, and then, with every mass set to 25 u, melted the middle of the stack at 5000 K, held it at 3200 K for 4.5 ps, cooled it to 1400 K in 9 ps and then to 100 K, and relaxed it. r²SCAN at 500 eV (PAW, Γ point, dipole correction) then relaxed it for up to 12 steps, towards 0.12 eV/Å. Atoms tagged 0 stayed where the potentials put them, and those tagged 2 moved as one body. The undoped stacks' and crystalline oxides' values were calculated beforehand in the DFT code, with the same PAW files. A threshold shift is the vacuum step of a blank, which is the same stack with a layer of HfO₂, less this stack's. The blank's layer has as many cations as this one. What HSE06 adds to the blank is taken from a blank with eight. No cell was tested for whether bonds still join the silica to the hafnia.", "check_against_measurements": "At this dose the method failed its check. With La, Al and Y, mean shifts from the blank were 0.165 V off, where predicting no shift gives 0.166, though the three came out in the measured order. From the stack with no layer, which wasn't the check's zero, they were 0.05 V off. The measured values were interpolated or scaled from other doses, and the other elements and quantities are unchecked at this one. No measured shift was compared for Ra.", "limits": "There is no silicon channel, gate metal or fixed charge, and the layer was put at the interface by hand. The potentials have no explicit long-range electrostatics. PET-MAD's energies favour large dipoles more than r²SCAN's do, so it probably exaggerates differences between layers. The slab's free faces can set its gap. The melt's height is fixed by an assumed volume for each oxide, which the added thickness mostly repeats.", "note": "This is one small glass. Its step scatters from glass to glass by 0.6 to 1.2 V, depending on the layer, so only the mean of many is a prediction. A state's shares are as the DFT code divides it among the atoms, and another division would give other shares.", "zero_of_the_shifts": "The blank only adds HfO₂ to HfO₂, which should shift nothing, yet its vacuum step lies 0.21 ± 0.05 V from that of the stack with no layer, for an unknown cause. So the zero of these shifts is unsure by about that much, and those from the blank were mostly more negative than the measured ones.", "threshold_shift_of_all_cells_V": {"mean": -0.875, "standard_error": 0.082, "cells": 128, "mean_from_the_stack_with_no_layer": -0.662}, "r2SCAN": {"vacuum_step_hafnia_less_silica_eV": -1.033, "slab_gap_eV": 4.108, "highest_filled_state_shares": {"O": 0.95, "Si": 0.0, "Hf": 0.04, "Ra": 0.01}, "lowest_empty_state_shares": {"O": 0.41, "Si": 0.0, "Hf": 0.58, "Ra": 0.01}, "threshold_shift_V": -0.861, "largest_force_left_eV_per_angstrom": 0.061, "dopants": {"Ra": {"effective_coordination_number": 5.01, "oxygen_bond_angstrom": 2.751, "share_of_its_oxygens_on_Si": 0.57, "share_of_its_oxygens_on_Hf": 0.71}}, "Si_O_Si_bridges": 43, "oxygens_on_one_Si": 10, "O_O_bonds": 0}, "structure_from_the_learned_potentials": {"cell_angstrom": [10.5, 10.5, 28.0], "elements": "O O O Si O Si O Si O O O Si Si O Si O Si O O Si O O O Si Si O O O Si Si O Si O Si O Si O Si O Si O O Si O Si O O O O Si O O O O O O O O O O Si O Si O Si O O O O O Si O O O O O Hf O Hf Hf Hf Hf O O O O Hf O O Hf O O Hf O O Hf O O Hf O O O Hf O O O O Hf O Hf Hf O O O Hf O Hf O Hf O Hf O O Hf O O O O O O O O O O Hf Hf O Hf O Hf O O Hf O Ra Ra O Ra O Ra O O", "tags": "00010110010111000001011011011100011010101001101101001010110000110101000111112111221121212222221222112111212122122211121211122221211211212212211211111111", "positions_angstrom": [[5.747, 2.725, 7.571], [1.735, 3.892, 5.602], [0.318, 4.396, 7.749], [6.142, 3.228, 9.044], [6.294, 5.914, 7.431], [4.539, 5.553, 12.874], [2.213, 3.95, 9.76], [0.259, 4.372, 6.122], [9.318, 0.576, 5.341], [8.539, 6.012, 11.993], [5.131, 6.697, 5.335], [9.727, 9.844, 10.762], [0.927, 4.842, 9.222], [9.817, 3.881, 12.96], [8.843, 1.992, 6.001], [10.344, 5.91, 5.718], [7.461, 5.685, 8.533], [9.013, 8.357, 5.981], [1.593, 8.544, 7.705], [6.556, 9.306, 10.913], [6.5, 4.325, 5.38], [5.646, 8.89, 9.639], [2.114, 9.981, 14.913], [5.953, 2.95, 5.982], [1.467, 8.026, 9.214], [6.633, 8.015, 11.936], [3.918, 0.04, 8.568], [10.256, 4.73, 10.363], [9.908, 5.114, 11.903], [4.215, 8.953, 8.907], [9.634, 3.344, 5.511], [9.035, 6.769, 6.183], [1.346, 0.962, 8.373], [3.641, 3.808, 10.567], [6.045, 5.515, 12.224], [6.416, 5.857, 5.802], [0.248, 8.694, 10.063], [2.049, 9.017, 6.222], [6.394, 2.048, 10.115], [10.226, 0.905, 8.404], [7.104, 6.46, 9.894], [4.352, 7.884, 7.674], [3.193, 3.701, 6.331], [1.366, 6.415, 9.222], [7.095, 6.512, 11.498], [0.735, 9.336, 5.365], [2.939, 8.455, 9.871], [4.11, 6.944, 13.555], [9.304, 1.963, 7.57], [5.597, 1.682, 11.513], [8.743, 6.346, 7.755], [9.842, 10.011, 7.677], [0.514, 6.02, 12.7], [4.4, 3.028, 5.417], [8.121, 9.539, 10.552], [3.531, 5.275, 6.812], [4.901, 4.155, 9.587], [3.541, 4.951, 11.738], [7.236, 1.981, 5.666], [2.794, 10.474, 6.33], [9.833, 9.723, 6.077], [7.792, 6.409, 5.227], [2.214, 10.313, 16.465], [10.223, 9.933, 12.268], [3.943, 6.858, 6.438], [9.883, 0.778, 9.976], [7.516, 4.09, 8.85], [6.264, 2.162, 12.86], [2.828, 7.73, 5.624], [3.059, 2.506, 7.453], [2.815, 0.906, 7.682], [5.702, 0.014, 11.606], [2.821, 3.01, 18.861], [6.149, 5.381, 18.139], [4.065, 2.35, 11.233], [9.01, 5.508, 18.564], [0.454, 5.541, 22.342], [7.746, 2.64, 17.036], [0.424, 4.954, 14.515], [0.213, 0.959, 18.756], [2.205, 8.205, 21.238], [7.453, 5.541, 22.342], [0.708, 10.176, 17.126], [8.879, 0.098, 18.411], [7.454, 6.794, 20.759], [5.699, 8.02, 19.129], [9.203, 8.204, 21.24], [9.337, 4.602, 15.643], [7.452, 4.07, 20.954], [5.7, 2.954, 21.244], [0.452, 9.32, 20.955], [9.202, 4.393, 22.77], [7.455, 0.289, 22.348], [7.451, 1.543, 20.767], [4.044, 3.957, 16.64], [0.453, 0.288, 22.349], [5.708, 9.642, 22.77], [2.203, 4.391, 22.772], [4.491, 4.444, 18.549], [9.214, 2.594, 19.199], [7.456, 9.322, 20.951], [2.035, 7.888, 19.11], [7.414, 6.851, 18.615], [0.302, 2.281, 17.245], [5.698, 1.586, 22.721], [5.59, 2.77, 19.129], [2.201, 6.834, 22.71], [0.409, 6.669, 18.53], [5.703, 6.836, 22.712], [3.952, 5.541, 22.34], [9.389, 3.859, 17.54], [3.95, 4.068, 20.952], [9.201, 9.64, 22.773], [9.205, 1.584, 22.721], [3.892, 7.85, 18.264], [1.911, 6.164, 15.14], [3.809, 1.094, 18.658], [2.2, 1.581, 22.723], [3.76, 5.919, 15.634], [5.7, 4.396, 22.766], [7.313, 1.482, 18.593], [4.592, 4.643, 14.216], [0.078, 7.518, 16.815], [2.201, 2.951, 21.247], [0.453, 6.793, 20.757], [3.953, 6.794, 20.757], [2.206, 9.639, 22.768], [1.489, 3.389, 14.953], [9.206, 6.834, 22.714], [2.832, 1.366, 16.733], [2.09, 0.409, 19.23], [0.453, 1.541, 20.765], [3.315, 5.971, 17.847], [0.831, 4.779, 17.669], [9.201, 2.953, 21.246], [2.048, 3.306, 16.883], [3.95, 1.542, 20.765], [5.706, 8.205, 21.238], [8.64, 10.054, 15.496], [3.955, 0.288, 22.348], [3.958, 9.321, 20.954], [7.585, 7.951, 16.979], [9.294, 9.028, 17.043], [0.453, 4.068, 20.955], [1.932, 8.261, 12.914], [10.17, 1.124, 14.184], [4.592, 7.552, 16.328], [6.017, 9.63, 15.46], [9.281, 7.986, 19.085], [6.938, 3.699, 14.67], [5.716, 0.416, 18.062], [3.426, 9.637, 17.365]]}, "structure_after_r2SCAN": {"cell_angstrom": [10.5, 10.5, 28.0], "elements": "O O O Si O Si O Si O O O Si Si O Si O Si O O Si O O O Si Si O O O Si Si O Si O Si O Si O Si O Si O O Si O Si O O O O Si O O O O O O O O O O Si O Si O Si O O O O O Si O O O O O Hf O Hf Hf Hf Hf O O O O Hf O O Hf O O Hf O O Hf O O Hf O O O Hf O O O O Hf O Hf Hf O O O Hf O Hf O Hf O Hf O O Hf O O O O O O O O O O Hf Hf O Hf O Hf O O Hf O Ra Ra O Ra O Ra O O", "tags": "00010110010111000001011011011100011010101001101101001010110000110101000111112111221121212222221222112111212122122211121211122221211211212212211211111111", "positions_angstrom": [[5.747, 2.725, 7.571], [1.735, 3.892, 5.602], [0.318, 4.396, 7.749], [6.132, 3.24, 9.046], [6.294, 5.914, 7.431], [4.519, 5.61, 12.808], [2.184, 3.957, 9.729], [0.259, 4.372, 6.122], [9.318, 0.576, 5.341], [8.522, 6.076, 11.954], [5.131, 6.697, 5.335], [9.69, 9.848, 10.737], [0.907, 4.858, 9.216], [9.757, 3.97, 12.928], [8.843, 1.992, 6.001], [10.344, 5.91, 5.718], [7.461, 5.685, 8.533], [9.013, 8.357, 5.981], [1.593, 8.544, 7.705], [6.549, 9.321, 10.854], [6.5, 4.325, 5.38], [5.635, 8.864, 9.603], [2.125, 10.206, 14.769], [5.953, 2.95, 5.982], [1.451, 8.032, 9.216], [6.647, 8.065, 11.909], [3.918, 0.04, 8.568], [10.211, 4.746, 10.318], [9.883, 5.172, 11.853], [4.196, 8.947, 8.906], [9.634, 3.344, 5.511], [9.035, 6.769, 6.183], [1.346, 0.962, 8.373], [3.613, 3.802, 10.527], [6.016, 5.557, 12.132], [6.416, 5.857, 5.802], [0.23, 8.702, 10.046], [2.049, 9.017, 6.222], [6.379, 2.068, 10.116], [10.226, 0.905, 8.404], [7.103, 6.504, 9.855], [4.352, 7.884, 7.674], [3.193, 3.701, 6.331], [1.352, 6.423, 9.192], [7.081, 6.562, 11.459], [0.735, 9.336, 5.365], [2.924, 8.453, 9.867], [4.075, 7.031, 13.4], [9.304, 1.963, 7.57], [5.517, 1.667, 11.469], [8.743, 6.346, 7.755], [9.842, 10.011, 7.677], [0.507, 6.098, 12.576], [4.4, 3.028, 5.417], [8.095, 9.554, 10.445], [3.531, 5.275, 6.812], [4.88, 4.162, 9.554], [3.532, 4.917, 11.711], [7.236, 1.981, 5.666], [2.794, 10.474, 6.33], [9.833, 9.723, 6.077], [7.792, 6.409, 5.227], [2.154, 10.513, 16.324], [10.119, 9.94, 12.248], [3.943, 6.858, 6.438], [9.877, 0.786, 9.963], [7.516, 4.09, 8.85], [6.076, 2.139, 12.854], [2.828, 7.73, 5.624], [3.059, 2.506, 7.453], [2.815, 0.906, 7.682], [5.668, 0.01, 11.524], [2.713, 3.19, 18.758], [6.049, 5.563, 18.047], [3.988, 2.302, 11.113], [8.921, 5.705, 18.422], [0.362, 5.694, 22.183], [7.658, 2.881, 16.898], [0.39, 5.148, 14.439], [0.116, 1.132, 18.581], [2.113, 8.358, 21.078], [7.36, 5.695, 22.183], [0.621, 10.383, 16.923], [8.778, 0.29, 18.234], [7.362, 6.947, 20.599], [5.618, 8.204, 18.984], [9.111, 8.358, 21.081], [9.287, 4.854, 15.544], [7.359, 4.223, 20.795], [5.608, 3.107, 21.085], [0.36, 9.473, 20.795], [9.109, 4.547, 22.61], [7.362, 0.442, 22.189], [7.359, 1.696, 20.607], [3.93, 4.144, 16.562], [0.361, 0.441, 22.189], [5.616, 9.795, 22.61], [2.111, 4.545, 22.613], [4.385, 4.645, 18.454], [9.13, 2.768, 19.052], [7.364, 9.476, 20.792], [1.948, 8.068, 18.953], [7.321, 7.043, 18.444], [0.202, 2.475, 17.095], [5.606, 1.739, 22.561], [5.488, 2.937, 18.978], [2.109, 6.987, 22.551], [0.304, 6.876, 18.358], [5.611, 6.99, 22.553], [3.86, 5.694, 22.181], [9.301, 4.054, 17.405], [3.857, 4.221, 20.793], [9.109, 9.793, 22.613], [9.112, 1.737, 22.561], [3.822, 8.046, 18.104], [1.882, 6.357, 15.021], [3.729, 1.27, 18.5], [2.108, 1.735, 22.564], [3.726, 6.071, 15.523], [5.608, 4.549, 22.607], [7.21, 1.685, 18.409], [4.63, 4.767, 14.182], [-0.031, 7.711, 16.648], [2.109, 3.104, 21.088], [0.36, 6.946, 20.598], [3.861, 6.947, 20.598], [2.113, 9.792, 22.608], [1.439, 3.577, 14.843], [9.113, 6.988, 22.555], [2.744, 1.564, 16.61], [1.998, 0.592, 19.062], [0.361, 1.694, 20.606], [3.242, 6.169, 17.73], [0.757, 4.983, 17.531], [9.109, 3.106, 21.087], [1.963, 3.486, 16.775], [3.858, 1.695, 20.606], [5.614, 8.358, 21.079], [8.552, 10.233, 15.315], [3.863, 0.442, 22.188], [3.865, 9.474, 20.794], [7.491, 8.113, 16.797], [9.165, 9.231, 16.856], [0.361, 4.221, 20.796], [1.867, 8.407, 12.857], [10.289, 1.282, 14.104], [4.54, 7.717, 16.202], [5.923, 9.748, 15.181], [9.183, 8.179, 18.936], [7.064, 3.836, 14.399], [5.638, 0.611, 17.865], [3.339, 9.818, 17.225]]}, "run_times": ["melt and quench of 2 cells with the learned potential PET-MAD, 64 runs (152 atoms): 1,861 to 4,522 s each on 4 vCPUs (AMD EPYC, Intel Xeon).", "r²SCAN relaxation, 128 runs (152 atoms): 225 to 1,373 s each on 16 vCPUs (AMD EPYC, Intel Xeon).", "HSE06 single point, 4 runs (152 atoms): 377 to 443 s each on 16 vCPUs (AMD EPYC)."]}